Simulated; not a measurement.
{"material": "amorphous SiO₂/largely crystalline HfO₂ with an oxide layer of 75% Zr and 25% Sr", "family": "dipole layers between amorphous silica and largely crystalline hafnia", "design": {"dopant": "Sr", "codopant": "Zr", "share": 75}, "added_cations_1e14_per_cm2": {"Sr": 1.81, "Zr": 5.44}, "method": "Learned potentials made this structure. NEP89 quenched the two films, and PET-MAD relaxed them, and then, with every mass set to 25 u, melted the middle of the stack at 5000 K, held it at 3200 K for 4.5 ps, cooled it to 1400 K in 9 ps and then to 100 K, and relaxed it. r²SCAN at 500 eV (PAW, Γ point, dipole correction) then relaxed it for up to 12 steps, towards 0.12 eV/Å. Atoms tagged 0 stayed where the potentials put them, and those tagged 2 moved as one body. The undoped stacks' and crystalline oxides' values were calculated beforehand in the DFT code, with the same PAW files. A threshold shift is the vacuum step of a blank, which is the same stack with a layer of HfO₂, less this stack's.", "check_against_measurements": "This method missed its check: for six elements, differences between mean shifts were 0.32 V off, where 0.25 was allowed and predicting no change gives 0.44. That supports a large change's direction, and not its size. The other quantities are unchecked. Measured with Sr alone, in other stacks: the most negative of five caps of unknown dose (Kirsch et al., Applied Physics Letters, 2008), whose shifts were 0.25 to 0.6 V in size (Sivasubramani et al., VLSI Symposium 2007). No measured shift was compared for Zr.", "limits": "There is no silicon channel, gate metal or fixed charge, and the layer was put at the interface by hand. The potentials have no explicit long-range electrostatics. PET-MAD's energies favour large dipoles more than r²SCAN's do, so it probably exaggerates differences between layers. The slab's free faces can set its gap. The melt's height is fixed by an assumed volume for each oxide, which the added thickness mostly repeats.", "note": "This is one small glass. Its step scatters from glass to glass by 0.6 to 1.2 V, depending on the layer, so only the mean of many is a prediction. A state's shares are as the DFT code divides it among the atoms, and another division would give other shares.", "zero_of_the_shifts": "The blank only adds HfO₂ to HfO₂, which should shift nothing, yet its vacuum step lies 0.26 ± 0.05 V from that of the stack with no layer, for an unknown cause. So the zero of these shifts is unsure by about that much, and those from the blank were mostly more negative than the measured ones.", "threshold_shift_of_all_cells_V": {"mean": -0.429, "standard_error": 0.064, "cells": 127, "mean_from_the_stack_with_no_layer": -0.161}, "r2SCAN": {"vacuum_step_hafnia_less_silica_eV": 0.126, "slab_gap_eV": 3.954, "highest_filled_state_shares": {"Si": 0.0, "O": 0.96, "Hf": 0.01, "Zr": 0.03, "Sr": 0.0}, "lowest_empty_state_shares": {"Si": 0.28, "O": 0.67, "Hf": 0.0, "Zr": 0.03, "Sr": 0.02}, "threshold_shift_V": -1.367, "largest_force_left_eV_per_angstrom": 0.059, "dopants": {"Sr": {"effective_coordination_number": 4.27, "oxygen_bond_angstrom": 2.5, "share_of_its_oxygens_on_Si": 0.89, "share_of_its_oxygens_on_Hf": 0.0}, "Zr": {"effective_coordination_number": 5.1, "oxygen_bond_angstrom": 2.077, "share_of_its_oxygens_on_Si": 0.52, "share_of_its_oxygens_on_Hf": 0.35}}, "Si_O_Si_bridges": 41, "oxygens_on_one_Si": 14, "O_O_bonds": 0}, "structure_from_the_learned_potentials": {"cell_angstrom": [10.5, 10.5, 29.0], "elements": "Si Si O O O O Si Si O Si Si Si O O Si O O O O O Si Si Si O Si Si O O Si Si O Si O O O O O Si Si O O O O O O O O O O O Si O Si O O O Si O O O Si O O O O O O O O Si Si O O O O O Hf Hf Hf O O O Hf O O O O O Hf O Hf O Hf O O O O Hf O O Hf O Hf Hf Hf O O Hf Hf O Hf O O O O O Hf O O O O O Hf Hf Hf O Hf O Hf O O O O O O Hf O O O O O Hf O Hf Zr Zr Zr O Zr O Zr O Zr O Sr Sr O O O O O O O O O O", "tags": "1110111010001000001010101001111100010000111001100100101001011110011001011121111112121222212121211222122211121122221211122121211222111122222211211111111111111111111111", "positions_angstrom": [[3.433, 0.312, 16.236], [8.1, 1.077, 9.09], [2.02, 5.77, 9.529], [2.651, 1.291, 7.119], [1.508, 10.085, 13.848], [8.484, 7.818, 12.646], [4.65, 9.051, 11.971], [8.625, 1.405, 6.009], [6.163, 6.833, 11.757], [2.862, 2.906, 7.049], [1.826, 6.92, 8.402], [10.411, 3.842, 5.96], [1.067, 7.853, 18.275], [6.499, 3.457, 7.283], [7.624, 4.631, 7.327], [4.256, 3.054, 6.128], [7.015, 5.874, 6.503], [8.949, 10.359, 5.587], [6.303, 9.319, 11.98], [7.37, 8.236, 5.461], [9.206, 1.054, 11.815], [3.783, 0.12, 7.156], [2.475, 4.237, 9.829], [3.461, 9.398, 6.125], [7.29, 7.993, 11.64], [7.291, 8.768, 8.667], [8.755, 1.414, 7.653], [4.357, 7.934, 13.189], [0.008, 3.779, 11.512], [7.628, 3.953, 10.174], [7.71, 1.38, 12.294], [10.415, 10.076, 14.14], [2.096, 7.242, 5.256], [6.136, 8.044, 7.777], [7.091, 1.838, 5.523], [7.841, 9.116, 16.412], [9.135, 4.276, 6.872], [0.604, 6.722, 5.743], [6.324, 7.329, 6.314], [3.176, 3.6, 8.508], [1.945, 10.344, 10.732], [9.812, 10.258, 12.576], [7.419, 2.423, 9.663], [7.843, 4.937, 8.89], [9.776, 2.42, 5.378], [7.716, 8.086, 10.074], [1.636, 8.298, 9.25], [1.421, 3.504, 6.543], [3.222, 7.095, 7.579], [9.014, 4.176, 10.998], [3.409, 7.758, 6.101], [8.639, 8.682, 7.708], [5.453, 6.634, 13.214], [4.869, 7.239, 5.592], [4.237, 0.031, 12.364], [10.0, 7.893, 5.478], [8.78, 8.806, 6.06], [3.907, 8.512, 10.659], [7.026, 10.352, 8.915], [6.3, 4.231, 11.069], [4.935, 4.031, 11.931], [4.738, 5.195, 13.075], [1.118, 3.466, 10.305], [5.224, 0.85, 6.932], [3.758, 9.966, 8.617], [9.049, 9.493, 20.057], [3.588, 4.075, 11.003], [0.204, 5.249, 5.123], [0.657, 6.54, 7.361], [2.791, 9.402, 9.801], [5.748, 2.313, 6.411], [9.198, 0.656, 10.221], [3.731, 2.358, 19.43], [6.031, 4.23, 18.221], [7.909, 2.45, 23.872], [0.43, 3.454, 17.9], [7.206, 6.011, 18.296], [4.602, 4.275, 19.675], [4.807, 7.708, 19.717], [9.111, 0.308, 17.986], [1.31, 0.706, 18.361], [2.659, 5.954, 23.865], [10.288, 7.788, 19.793], [10.35, 2.452, 23.815], [9.818, 0.822, 14.95], [7.911, 5.948, 23.867], [2.652, 9.453, 23.869], [10.304, 7.705, 21.858], [9.055, 7.701, 23.444], [3.758, 9.526, 20.009], [6.468, 9.449, 22.344], [1.041, 2.472, 20.23], [9.056, 0.698, 23.447], [3.084, 4.398, 17.996], [7.581, 4.196, 22.055], [6.42, 6.926, 14.42], [1.042, 9.467, 20.229], [3.802, 0.701, 23.445], [5.054, 0.7, 21.86], [7.584, 0.697, 22.058], [2.235, 2.512, 17.99], [5.055, 7.699, 21.858], [3.802, 7.702, 23.442], [3.805, 4.202, 23.446], [10.231, 0.679, 19.686], [6.281, 9.472, 20.156], [8.289, 2.714, 16.73], [1.219, 5.954, 22.338], [7.657, 9.294, 18.57], [6.197, 5.963, 20.192], [6.469, 5.948, 22.343], [7.582, 7.701, 22.056], [5.054, 4.2, 21.862], [10.306, 0.701, 21.859], [3.586, 7.835, 18.036], [10.351, 5.953, 23.812], [2.334, 6.278, 17.67], [6.627, 0.804, 18.253], [3.628, 6.034, 19.815], [2.332, 7.705, 22.05], [2.334, 0.704, 22.053], [6.138, 2.47, 20.226], [6.468, 2.447, 22.345], [7.443, 2.703, 18.619], [1.216, 9.454, 22.339], [8.965, 2.327, 19.883], [5.014, 0.685, 19.621], [10.346, 9.454, 23.814], [1.219, 2.453, 22.341], [2.657, 2.453, 23.87], [9.606, 5.979, 14.566], [8.632, 7.387, 18.796], [0.608, 5.876, 20.116], [8.637, 4.571, 18.709], [5.093, 9.449, 23.812], [9.056, 4.198, 23.442], [5.099, 2.449, 23.818], [5.101, 5.953, 23.818], [7.904, 9.45, 23.877], [2.333, 4.203, 22.055], [8.032, 5.948, 16.467], [10.278, 4.008, 19.766], [10.305, 4.199, 21.856], [2.357, 9.434, 18.533], [8.27, 0.698, 16.158], [5.978, 0.95, 13.195], [9.67, 4.398, 16.389], [10.297, 2.247, 12.111], [1.023, 5.661, 14.448], [1.629, 7.384, 13.37], [2.721, 8.51, 14.645], [4.175, 10.22, 14.932], [8.305, 7.46, 15.039], [6.67, 0.972, 14.945], [2.305, 1.463, 12.499], [0.28, 8.184, 11.589], [9.957, 8.676, 14.733], [0.597, 5.8, 16.713], [4.926, 2.617, 12.714], [0.71, 4.818, 12.481], [2.853, 1.824, 16.183], [0.468, 3.796, 15.055], [2.269, 9.608, 16.38], [6.184, 7.759, 18.204], [4.028, 0.208, 17.773], [2.692, 6.716, 15.648]]}, "structure_after_r2SCAN": {"cell_angstrom": [10.5, 10.5, 29.0], "elements": "Si Si O O O O Si Si O Si Si Si O O Si O O O O O Si Si Si O Si Si O O Si Si O Si O O O O O Si Si O O O O O O O O O O O Si O Si O O O Si O O O Si O O O O O O O O Si Si O O O O O Hf Hf Hf O O O Hf O O O O O Hf O Hf O Hf O O O O Hf O O Hf O Hf Hf Hf O O Hf Hf O Hf O O O O O Hf O O O O O Hf Hf Hf O Hf O Hf O O O O O O Hf O O O O O Hf O Hf Zr Zr Zr O Zr O Zr O Zr O Sr Sr O O O O O O O O O O", "tags": "1110111010001000001010101001111100010000111001100100101001011110011001011121111112121222212121211222122211121122221211122121211222111122222211211111111111111111111111", "positions_angstrom": [[3.497, 0.228, 16.145], [8.109, 1.068, 9.093], [2.013, 5.764, 9.522], [2.651, 1.291, 7.119], [1.576, 9.971, 13.767], [8.495, 7.757, 12.6], [4.655, 9.006, 11.921], [8.625, 1.405, 6.009], [6.177, 6.775, 11.702], [2.862, 2.906, 7.049], [1.826, 6.92, 8.402], [10.411, 3.842, 5.96], [1.122, 7.724, 18.159], [6.499, 3.457, 7.283], [7.624, 4.631, 7.327], [4.256, 3.054, 6.128], [7.015, 5.874, 6.503], [8.949, 10.359, 5.587], [6.309, 9.262, 11.935], [7.37, 8.236, 5.461], [9.236, 0.982, 11.788], [3.783, 0.12, 7.156], [2.461, 4.225, 9.828], [3.461, 9.398, 6.125], [7.295, 7.944, 11.606], [7.291, 8.768, 8.667], [8.755, 1.414, 7.653], [4.396, 7.881, 13.133], [0.02, 3.725, 11.48], [7.633, 3.938, 10.171], [7.734, 1.281, 12.271], [10.486, 9.983, 14.071], [2.096, 7.242, 5.256], [6.136, 8.044, 7.777], [7.091, 1.838, 5.523], [7.904, 9.001, 16.295], [9.135, 4.276, 6.872], [0.604, 6.722, 5.743], [6.324, 7.329, 6.314], [3.176, 3.6, 8.508], [1.945, 10.366, 10.702], [9.876, 10.18, 12.509], [7.428, 2.416, 9.646], [7.843, 4.937, 8.89], [9.776, 2.42, 5.378], [7.722, 8.056, 10.045], [1.62, 8.302, 9.226], [1.421, 3.504, 6.543], [3.222, 7.095, 7.579], [9.02, 4.151, 10.992], [3.409, 7.758, 6.101], [8.639, 8.682, 7.708], [5.478, 6.577, 13.167], [4.869, 7.239, 5.592], [4.249, -0.012, 12.294], [10.0, 7.893, 5.478], [8.78, 8.806, 6.06], [3.873, 8.468, 10.629], [7.026, 10.352, 8.915], [6.294, 4.2, 11.047], [4.933, 3.984, 11.91], [4.745, 5.149, 13.045], [1.1, 3.432, 10.236], [5.224, 0.85, 6.932], [3.758, 9.966, 8.617], [9.085, 9.359, 19.945], [3.577, 4.053, 10.994], [0.204, 5.249, 5.123], [0.657, 6.54, 7.361], [2.774, 9.4, 9.792], [5.748, 2.313, 6.411], [9.226, 0.632, 10.184], [3.769, 2.233, 19.342], [6.073, 4.102, 18.097], [7.927, 2.32, 23.753], [0.461, 3.341, 17.791], [7.243, 5.884, 18.174], [4.645, 4.146, 19.551], [4.853, 7.595, 19.596], [9.156, 0.192, 17.886], [1.349, 0.581, 18.255], [2.677, 5.825, 23.747], [10.33, 7.656, 19.674], [10.369, 2.323, 23.696], [9.885, 0.718, 14.888], [7.929, 5.819, 23.748], [2.67, 9.324, 23.751], [10.323, 7.576, 21.739], [9.074, 7.572, 23.326], [3.795, 9.409, 19.902], [6.487, 9.32, 22.226], [1.08, 2.352, 20.098], [9.074, 0.569, 23.328], [3.136, 4.254, 17.887], [7.6, 4.067, 21.936], [6.462, 6.855, 14.358], [1.074, 9.336, 20.107], [3.821, 0.571, 23.326], [5.073, 0.57, 21.741], [7.602, 0.568, 21.94], [2.264, 2.392, 17.916], [5.074, 7.569, 21.739], [3.821, 7.573, 23.323], [3.823, 4.072, 23.328], [10.271, 0.551, 19.576], [6.317, 9.344, 20.033], [8.349, 2.594, 16.637], [1.237, 5.825, 22.22], [7.703, 9.165, 18.472], [6.216, 5.834, 20.061], [6.487, 5.819, 22.225], [7.601, 7.571, 21.938], [5.073, 4.07, 21.743], [10.324, 0.571, 21.74], [3.645, 7.737, 17.916], [10.37, 5.824, 23.693], [2.411, 6.158, 17.614], [6.678, 0.68, 18.137], [3.65, 5.918, 19.651], [2.351, 7.575, 21.932], [2.352, 0.574, 21.934], [6.173, 2.354, 20.104], [6.486, 2.317, 22.226], [7.486, 2.586, 18.521], [1.234, 9.324, 22.221], [9.005, 2.2, 19.771], [5.06, 0.564, 19.513], [10.365, 9.324, 23.695], [1.238, 2.323, 22.223], [2.676, 2.324, 23.752], [9.681, 5.898, 14.457], [8.683, 7.254, 18.669], [0.65, 5.748, 19.985], [8.663, 4.453, 18.619], [5.112, 9.32, 23.694], [9.074, 4.068, 23.323], [5.118, 2.32, 23.7], [5.12, 5.824, 23.699], [7.922, 9.32, 23.759], [2.352, 4.073, 21.936], [8.088, 5.809, 16.35], [10.305, 3.883, 19.657], [10.324, 4.069, 21.738], [2.398, 9.317, 18.431], [8.311, 0.581, 16.073], [5.98, 0.883, 13.174], [9.714, 4.252, 16.284], [10.307, 2.197, 12.073], [1.107, 5.55, 14.43], [1.712, 7.261, 13.341], [2.786, 8.399, 14.6], [4.258, 10.146, 14.847], [8.375, 7.35, 14.961], [6.697, 0.934, 14.902], [2.32, 1.418, 12.51], [0.301, 8.007, 11.641], [10.036, 8.568, 14.631], [0.689, 5.65, 16.586], [4.935, 2.566, 12.678], [0.771, 4.759, 12.413], [2.898, 1.73, 16.093], [0.482, 3.658, 14.925], [2.33, 9.525, 16.285], [6.234, 7.635, 18.084], [4.083, 0.106, 17.678], [2.789, 6.606, 15.591]]}, "run_times": ["melt and quench of 2 cells with the learned potential PET-MAD, 64 runs (166 atoms): 2,000 to 5,212 s each on 4 vCPUs (AMD EPYC, Intel Xeon).", "r²SCAN relaxation, 128 runs (166 atoms): 101 to 847 s each on 16 vCPUs (AMD EPYC, Intel Xeon).", "HSE06 single point, 4 runs (166 atoms): 490 to 643 s each on 16 vCPUs (AMD EPYC)."]}